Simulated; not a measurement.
{"formula": "Zr6MoCo5", "space_group": "Cmmm", "property": "Bader charges", "method": {"name": "r²SCAN, with Bader's analysis of the density", "program": "our DFT code", "known_error": "In our tests on over 100 crystals, our DFT code's and VASP's mean charges of an element differed by 0.01 e in the median, and by about 0.3 e at most, in perchlorates, where our DFT code's match a calculation with all the electrons."}, "notes": ["Sites are numbered by element in the order of the structure's list, and are given only where an element's atoms differ by 0.05 e or more.", "A Bader charge is not an oxidation state: in a salt it's usually smaller, and in an alloy it also counts how the atoms share the space.", "Our own script averages the atoms' charges, and gives any maximum of the density on a bond between two like atoms of a non-metal or metalloid to those atoms.", "Electrons between the atoms, as in an electride, count as an atom's unless the density has a maximum there.", "The remaining notes are on the crystal's structure and ground state.", "r²SCAN puts the magnetic metals Cr, Fe and Co too low in energy beside many of their compounds, so one that has been made can seem unstable, most of all where that element is among its competing phases.", "r²SCAN can give a metal moments that are too large, or that the real one lacks, and can choose the wrong order."], "values": {"mean_charges_e": {"Zr": 1.3, "Mo": -1.37, "Co": -1.29}, "charges_of_unlike_sites_e": {"Co1": -1.24, "Co2": -1.26, "Co3": -1.35}, "mean_basin_volumes_Å3": {"Zr": 14.5, "Mo": 22.1, "Co": 18.6}}, "structure": {"cell": {"a": 4.573, "b": 13.705, "c": 6.45}, "sites": [["Zr", "4k", 0, 0, 0.2521], ["Zr", "8n", 0, 0.3324, 0.2504], ["Mo", "2b", 0.5, 0, 0], ["Co", "2c", 0.5, 0, 0.5], ["Co", "4i", 0, 0.1678, 0], ["Co", "4j", 0, 0.167, 0.5]], "relaxed_in": "r²SCAN", "starting_structure": "a guess, made by putting other elements into a known structure and scaling its cell"}, "ground_state": {"method": "r²SCAN", "program": "our DFT code", "energy_above_hull_meV_per_atom": 35, "magnetic_order": "ferromagnetic"}, "run_times": {"this_property": ["Our DFT code, r²SCAN single point with Bader charges (12 atoms, 432 k-points, spin-polarised): 53 s on 16 vCPUs (AMD EPYC)."]}}